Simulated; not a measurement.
{"formula": "Ba2GeS4", "space_group": "P2_1/m", "property": "dielectric response", "method": {"name": "r²SCAN perturbation theory for the field, and r²SCAN+rVV10 finite displacements for the vibrations, at 0 K", "program": "dft", "known_error": "In our tests against measurements, in r²SCAN, electronic permittivities of main-group and closed-shell compounds were typically 4% too high (65 crystals), and static ones under 20 were 4% off (85, mostly measured at room temperature)."}, "notes": ["The indices and the reflectance, at normal incidence, hold well below the gap and above the vibrations, and the polarisability is by Clausius and Mossotti's relation. A single permittivity is a mean over directions, and the single index and the reflectance follow from the mean electronic permittivity. The principal indices are listed lowest first, and the birefringence is their spread.", "Tensors have x along a and y in the plane of a and b, and a Born tensor is that of the atom at its site's listed position, with a row for each direction of the field. An element's sites are numbered in the structure's order.", "The listed frequencies are harmonic, at Γ and transverse, with each degenerate set given once. Stability away from Γ wasn't calculated.", "The remaining notes are on the crystal's structure and ground state.", "The gap in r²SCAN+rVV10 is typically 20 to 30% too narrow, by our tests."], "structure": {"cell": {"a": 6.7, "b": 6.789, "c": 8.904, "beta": 109.34}, "sites": [["Ba", "2e", 0.208, 0.25, 0.0417], ["Ba", "2e", 0.2944, 0.25, 0.5795], ["Ge", "2e", 0.7954, 0.25, 0.2143], ["S", "2e", 0.5838, 0.25, 0.3594], ["S", "2e", 0.6386, 0.25, 0.951], ["S", "4f", -0.008, 0.0061, 0.7241]], "relaxed_in": "r²SCAN+rVV10", "starting_structure": "a calculated one from the Open Quantum Materials Database"}, "values": {"static_permittivity": 12.7, "electronic_permittivity": 4.7, "ionic_permittivity": 7.96, "refractive_index": 2.17, "principal_refractive_indices": [2.142, 2.174, 2.187], "birefringence": 0.046, "reflectance_below_the_gap": 0.136, "electronic_polarisability_Å3_per_formula_unit": 25.2, "static_permittivity_tensor": [[10.3, 0, 0.3], [0, 17.3, 0], [0.3, 0, 10.4]], "electronic_permittivity_tensor": [[4.64, 0, -0.09], [0, 4.73, 0], [-0.09, 0, 4.73]], "born_charges_e": [{"site": "Ba1", "mean": 2.51, "tensor": [[2.76, 0, -0.21], [0, 2.44, 0], [-0.03, 0, 2.32]]}, {"site": "Ba2", "mean": 2.86, "tensor": [[2.62, 0, 0.05], [0, 2.67, 0], [-0.14, 0, 3.28]]}, {"site": "Ge", "mean": 2.5, "tensor": [[2.5, 0, -0.17], [0, 2.4, 0], [-0.14, 0, 2.58]]}, {"site": "S1", "mean": -2.07, "tensor": [[-2.56, 0, 0.63], [0, -1.63, 0], [0.65, 0, -2.03]]}, {"site": "S2", "mean": -2.01, "tensor": [[-1.82, 0, -0.28], [0, -1.6, 0], [-0.37, 0, -2.61]]}, {"site": "S3", "mean": -1.89, "tensor": [[-1.75, 0.04, -0.01], [0.11, -2.14, 0.08], [0.02, 0.01, -1.77]]}], "infrared_active_frequencies_cm-1": [59, 61, 70, 105, 109, 120, 123, 139, 146, 176, 190, 196, 225, 247, 368, 381, 395, 410], "permittivity_that_each_adds": [2.32, 1.19, 0.4, 0.0, 0.6, 0.88, 0.77, 0.07, 0.1, 0.12, 0.34, 0.15, 0.27, 0.2, 0.07, 0.24, 0.15, 0.08], "other_optical_frequencies_cm-1": [56, 61, 75, 75, 78, 87, 92, 111, 115, 125, 144, 151, 189, 194, 200, 234, 246, 360, 386, 396, 403], "highest_polar_longitudinal_frequency_cm-1": 426}, "ground_state": {"method": "r²SCAN+rVV10", "program": "dft", "energy_above_hull_meV_per_atom": 0, "magnetic_order": "none"}, "notes_on_the_results": {"notes": ["Of the 7.96 that the ions add to the mean permittivity, 2.32 comes from the vibration at 59 cm⁻¹ (kinetic energy 55% Ba and 38% S), 1.19 from that at 61 cm⁻¹ (74% Ba and 20% S) and 0.88 from that at 120 cm⁻¹ (43% Ba, 34% S and 23% Ge). The polar vibrations' mean frequency, weighted by what each adds and taken over inverse squares, is 79 cm⁻¹.", "The lowest optical vibration's kinetic energy is 80% Ba and 13% S, and the highest one's 73% S and 27% Ge.", "The structure's symmetry forbids piezoelectricity."]}, "run_times": {"this_property": ["r²SCAN+rVV10 finite-difference Γ-point phonons with their ground state (14 atoms, 48 k-points): 76 s on 16 vCPUs (AMD EPYC).", "r²SCAN DFPT permittivity and Born charges with their ground state (14 atoms, 48 k-points, further k-points of its own for the field's response): 28 s on 16 vCPUs (Intel Xeon).", "Together these used 28 vCPU-minutes."]}}